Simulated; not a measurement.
{"formula": "Zr3Al", "space_group": "Pm-3m", "property": "surface energy and work function", "of": {"face": "(1 0 0)", "terminations": ["ZrAl, with 2 Zr at 2.19 Å beneath it as cut", "2 Zr, with ZrAl at 2.19 Å beneath it as cut"]}, "method": {"name": "r²SCAN on a slab", "program": "dft", "known_error": "In our r²SCAN tests, work functions were 0.2 eV too low on average and up to 0.7 (37 faces of 16 crystals), and five elements' mean surface energies within 21% of measurement; compounds' are untested."}, "notes": ["The surface stress is rough: in our test on one face of a metal, it went from 0.8 to 1.9 N/m with the mesh and the thickness.", "The cut breaks 20.9 Zr–Al (3.09 Å) and 20.9 Zr–Zr (3.09 Å) bonds per nm², for the two new faces together.", "The slab's two sides differ, so its energy and stress are their means, and any pair of numbers is in the order of the terminations.", "The slab is bare and stoichiometric. A learned potential (PET-OMat) chose its cut and starting positions, from which r²SCAN relaxed it, with its middle held. A reconstruction may have been missed, and no other thickness was tried."], "caution": "The crystal's structure or ground state is in some doubt; see the notes after the results.", "values": {"mean_surface_energy_J_per_m2": 1.79, "work_function_eV": [3.42, 4.04], "mean_tensile_surface_stress_averaged_over_directions_N_per_m": 2.1, "outer_atoms_move_out_from_slab_middle_A": [{"Zr": 0.01, "Al": -0.14}, {"Zr": -0.07}]}, "structure": {"cell": {"a": 4.377}, "sites": [["Zr", "3c", 0, 0.5, 0.5], ["Al", "1a", 0, 0, 0]], "relaxed_in": "r²SCAN", "starting_structure": "a calculated one from the Materials Project", "slab": {"atoms": 16, "thickness_A": 17.5, "surface_cell": {"a": 4.38, "b": 4.38, "gamma": 90.0}}}, "ground_state": {"method": "r²SCAN", "program": "dft", "energy_above_hull_meV_per_atom": 0, "magnetic_order": "none"}, "notes_on_the_results": {"notes": ["The remaining notes are on the crystal's structure and ground state.", "Learned potentials relaxed some other structures of this formula and put them higher, and DFT didn't calculate them, so one may still be lower."]}, "run_times": {"this_property": ["The learned potential PET-OMat, first guess at the structure, which DFT may not use (4 atoms): 10 s on 4 vCPUs (AMD EPYC).", "The learned potential PET-OMat, screening and relaxations of candidate slabs, 3 runs (at most 112 atoms): from 19 s (1 face) to 47 s (9 faces) on 16 vCPUs, summing to 95 s.", "r²SCAN relaxation in a fixed cell (16 atoms, 81 k-points, cell with vacuum, 4 steps): 38 s on 4 vCPUs (Intel Xeon 6975P-C).", "r²SCAN relaxation in a fixed cell, 3 runs (cell with vacuum, 5 steps): from 21 s (24 atoms, 36 k-points) to 91 s (40 atoms, 30 k-points) on 16 vCPUs, summing to 2.2 min.", "r²SCAN single point, 5 runs: from 7 s (4 atoms, 2,535 k-points) to 94 s (16 atoms, 169 k-points, cell with vacuum) on 4 vCPUs, summing to 3.3 min.", "r²SCAN single point, 3 runs (cell with vacuum): from 10 s (24 atoms, 81 k-points) to 33 s (40 atoms, 63 k-points) on 16 vCPUs (AMD EPYC), summing to 62 s.", "Together these used 94 vCPU-minutes.", "These runs were for 4 cuts of its faces together."]}}